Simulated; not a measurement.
{"formula": "Y2PtZn2", "space_group": "C2/m", "property": "orbital make-up of the electronic states", "method": {"name": "r²SCAN, with Löwdin's projections of the states", "program": "our DFT code", "known_error": "In our tests on 61 crystals, our DFT code and VASP agreed within 0.05 eV on a centre and 1 point on a share nine times in ten, but another choice of orbitals often changes a share by 10 to 60% of itself, and typically moves a centre by 0.1 eV, or by 0.3 for an early metal's d and 0.7 for a metal's p."}, "notes": ["Our DFT code projects the states on free atoms' orbitals, made orthogonal by Löwdin's method, and our own script averages over energy, so counts and shares are approximate.", "A shell's centre is the mean energy of the middle 80% of its filled states, over all its element's atoms, and its marks are the means around their 10% and 90% points. Its count includes its share of the bonds, so a formally empty shell has one too.", "In our tests against measurement (in arXiv:1505.05245 and arXiv:2007.11150), r²SCAN put the d states of Zn and Cd 1.6 to 3.2 eV too high.", "Energies are from the Fermi level, and states are counted down to −12 eV, or −17 for Y 4d and Zn 3d. A shell may have gaps between its marks, so its centre is a mean and needn't be a level. Weight in a distant band can pull a mark far out, and the centre too.", "Densities of states are of both spins, and are converged to about 5%, except beside narrow peaks and in dips. Those at the Fermi level are averaged over about 0.1 eV, so beside a steep edge they take in its tail.", "The rest of the states lies in shells that aren't named, such as most elements' outer s, or in no orbital, as between the atoms. Most metals' empty p shells aren't projected on, so their neighbours' counts and shares take in part of that weight.", "The d shell of Y is wide enough to take in part of the neighbours' states, so its weight in the filled states and at the Fermi level can be too high.", "These states are calculated without spin–orbit coupling, which would split Pt 5d."], "structure": {"cell": {"a": 10.457, "b": 4.023, "c": 10.948, "beta": 112.63}, "sites": [["Y", "4i", 0.0063, 0, 0.3338], ["Y", "4i", 0.1924, 0, 0.1192], ["Pt", "4i", 0.2915, 0, 0.6797], ["Zn", "4i", 0.3459, 0, 0.4509], ["Zn", "4i", 0.4732, 0, 0.1064]], "relaxed_in": "r²SCAN", "starting_structure": "a calculated one from the Alexandria database"}, "values": {"filled_shells": {"Y 4d": {"electrons_per_atom": 2.3, "centre_eV": -2.15, "lower_mark_eV": -5.4, "upper_mark_eV": -0.2}, "Pt 5d": {"electrons_per_atom": 9.1, "centre_eV": -3.65, "lower_mark_eV": -5.0, "upper_mark_eV": -2.7}, "Zn 3d": {"electrons_per_atom": 9.9, "centre_eV": -7.38, "lower_mark_eV": -7.6, "upper_mark_eV": -7.1}}, "states_at_the_fermi_level_per_eV_per_atom": 0.69, "mean_states_per_eV_per_atom_in_ranges_from_the_fermi_level": {"−1.5 to 0 eV": 0.51, "−0.3 to 0 eV": 0.62, "0 to 0.3 eV": 0.7, "0 to 1.5 eV": 0.72}, "shares_at_the_fermi_level_percent": {"Y 4d": 61, "Pt 5d": 4, "Zn 3d": 1, "the rest": 35}, "states_at_the_fermi_level_per_eV_per_atom_of_its_element": {"Y 4d": 1.06, "Pt 5d": 0.13, "Zn 3d": 0.011}}, "ground_state": {"method": "r²SCAN", "program": "our DFT code", "energy_above_hull_meV_per_atom": 67, "magnetic_order": "none"}, "notes_on_the_results": {"notes": ["Within 1.5 eV of the Fermi level the density of states, per eV and atom and averaged over about 0.1 eV, is highest (0.88) at +0.40 eV. Within 1.5 eV of the Fermi level it is lowest (0.38) at −1.05 eV."]}, "run_times": {"this_property": ["Our DFT code, r²SCAN single point with density of states (10 atoms, 10×10×10 k-mesh, 18×18×18 k-mesh for the density of states): 84 s on 16 vCPUs (AMD EPYC)."]}}